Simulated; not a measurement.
{"formula": "RbNaSO4", "space_group": "P2_1/m", "property": "band gap", "method": {"name": "HSE06, without phonons or spin–orbit coupling, but for the values that name the coupling", "program": "dft"}, "notes": ["Coordinates of k are in the reciprocal axes of the conventional cell."], "values": {"band_gap_eV": 7.03, "gap_type": "indirect", "valence_top_at": "zone-boundary point k = (0.5, 0, −0.5)", "conduction_bottom_at": "Γ", "least_direct_gap_eV": 7.31, "least_direct_gap_at": "Γ", "band_gap_with_spin_orbit_eV": 7.03}, "structure": {"cell": {"a": 4.996, "b": 5.53, "c": 7.712, "beta": 100.57}, "sites": [["Rb", "2e", 0.1912, 0.25, 0.1229], ["Na", "2e", 0.7864, 0.25, 0.4644], ["S", "2e", 0.3769, 0.25, 0.7063], ["O", "2e", 0.2816, 0.25, 0.51], ["O", "2e", 0.6782, 0.25, 0.7451], ["O", "4f", 0.2726, 0.029, 0.7797]], "relaxed_in": "r²SCAN", "starting_structure": "a calculated one from the Alexandria database"}, "ground_state": {"method": "r²SCAN", "program": "dft", "energy_above_hull_meV_per_atom": 13, "band_gap_eV": 5.94, "magnetic_order": "none"}, "notes_on_the_results": {"notes": ["Spin–orbit coupling doesn't change the gap in r²SCAN on this structure, and so is taken not to change HSE06's."], "on_the_method": {"known_error": "In our tests on 19 crystals other than halides to which it gave over 6 eV, HSE06 missed the measured gap, mostly an edge of absorption, by 0.65 eV on average, and was usually too narrow."}}, "run_times": {"this_property": ["HSE06 single point with band energies (14 atoms, 24 k-points, bands at 4 k-points): 15 s on 16 vCPUs (Intel Xeon).", "r²SCAN+SOC single point with band energies (14 atoms, 40 k-points, with a search for the band edges over many further k-points): 9 s on 16 vCPUs (Intel Xeon).", "Together these used 6.4 vCPU-minutes.", "Of these, the runs added for a study of the band edges with spin–orbit coupling (methods run: r²SCAN+SOC) used 2.4 vCPU-minutes.", "A calculation may also rest on runs that weren't added for it."]}}